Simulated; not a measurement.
{"formula": "Ti2Pd8P", "space_group": "Immm", "property": "electric field gradients and quadrupole couplings", "method": {"name": "r²SCAN", "program": "dft", "known_error": "In our tests on 74 crystals, 83 quadrupole couplings of various elements lay typically 10% from the measured ones, and within 25% four times in five, though small ones can be far off."}, "notes": ["The gradients are for atoms at rest. Vzz is the tensor's principal value of largest size. A coupling is the size of eQVzz/h, for the isotope's tabulated quadrupole moment Q (Stone, IAEA, INDC(NDS)-0833, 2021). A site's number counts its element's sites in the structure's order."], "caution": "Some of these results are doubtful; see the notes after them.", "structure": {"cell": {"a": 4.467, "b": 5.548, "c": 13.313}, "sites": [["Ti", "4i", 0, 0, 0.1899], ["Pd", "4g", 0, 0.2505, 0], ["Pd", "4j", 0.5, 0, 0.3078], ["Pd", "8l", 0, 0.2581, 0.3683], ["P", "2c", 0.5, 0.5, 0]], "relaxed_in": "r²SCAN", "starting_structure": "a calculated one from the Alexandria database"}, "values": {"sites": {"Ti": {"Vzz_1e21_V_per_m2": -2.78, "asymmetry": 0.46, "Vzz_axis": "along a", "isotope": "49Ti", "quadrupole_coupling_size_MHz": 16.6, "highest_NQR_line_MHz": 3.48}, "Pd1": {"Vzz_1e21_V_per_m2": null}, "Pd2": {"Vzz_1e21_V_per_m2": null}, "Pd3": {"Vzz_1e21_V_per_m2": null}, "P": {"Vzz_1e21_V_per_m2": 4.91, "asymmetry": 0.61}}}, "ground_state": {"method": "r²SCAN", "program": "dft", "energy_above_hull_meV_per_atom": 41, "magnetic_order": "none"}, "notes_on_the_results": {"notes": ["In 10²¹ V/m², Vzz comes out as −1.99 (asymmetry 0.63) at Pd1, +7.9 (asymmetry 0.30) at Pd2 and +3.32 (asymmetry 0.56) at Pd3. That isn't given as a value, since it's what is left of large parts that cancel, on which our codes have disagreed.", "At P, a coarser mesh of k-points may change the gradient by up to a quarter, or by 0.04 × 10²¹ V/m² where it is small."]}, "run_times": {"this_property": ["r²SCAN single point with electric field gradients (11 atoms, 1,125 k-points): 11 s on 16 vCPUs (AMD EPYC).", "r²SCAN single point with electric field gradients (11 atoms, 540 k-points): 21 s on 4 vCPUs (AMD EPYC).", "Together these used 4.3 vCPU-minutes."]}}